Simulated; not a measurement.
{"formula": "SnGe3", "space_group": "P-4m2", "property": "electric field gradients and quadrupole couplings", "method": {"name": "r²SCAN", "program": "dft", "known_error": "In our tests on 74 crystals, 83 quadrupole couplings of various elements lay typically 10% from the measured ones, and within 25% four times in five, though small ones can be far off."}, "notes": ["The gradients are for atoms at rest. Vzz is the tensor's principal value of largest size. A coupling is the size of eQVzz/h, for the isotope's tabulated quadrupole moment Q (Stone, IAEA, INDC(NDS)-0833, 2021). A site's number counts its element's sites in the structure's order.", "Spin–orbit coupling is left out, which can move the gradients at and beside Sn. In our tests it moved some heavy elements' by next to nothing, and Bi's in Bi₂Se₃ by over half.", "The remaining notes are on the crystal's structure and ground state.", "r²SCAN puts grey tin, the reference for Sn, about 0.1 eV per atom too far below white tin, the metal (against the real difference in Mehl et al., arXiv:2010.07168). So a metal's formation energy can be about 0.1 eV too high for each Sn atom, as our fit to measured intermetallics also finds, with a wide scatter. That changes its energy above the hull only where elemental Sn is a competing phase."], "caution": "Some of these results are doubtful; see the notes after them.", "values": {"sites": {"Sn": {"Vzz_1e21_V_per_m2": -0.78, "asymmetry": 0.0}, "Ge1": {"Vzz_1e21_V_per_m2": 0.23, "asymmetry": 0.0, "Vzz_axis": "along c", "isotope": "73Ge", "quadrupole_coupling_size_MHz": 1.11, "highest_NQR_line_MHz": 0.186}, "Ge2": {"Vzz_1e21_V_per_m2": -2.32, "asymmetry": 0.71, "Vzz_axis": "at right angles to c", "isotope": "73Ge", "quadrupole_coupling_size_MHz": 11.0, "highest_NQR_line_MHz": 1.75}}}, "structure": {"cell": {"a": 4.17, "c": 5.929}, "sites": [["Sn", "1a", 0, 0, 0], ["Ge", "1c", 0.5, 0.5, 0.5], ["Ge", "2g", 0, 0.5, 0.2675]], "relaxed_in": "r²SCAN", "starting_structure": "an ordered model of a disordered alloy, made by putting other elements into a structure from the Materials Project or the Crystallography Open Database and relaxing it with the learned potential PET-OMat"}, "ground_state": {"method": "r²SCAN", "program": "dft", "energy_above_hull_meV_per_atom": 48, "magnetic_order": "none"}, "notes_on_the_results": {"notes": ["By Löwdin's projections, Ge1's p orbital along the axis of Vzz holds 0.86 electrons, and the two across it 0.87 each on average; Ge2's p orbital along the axis of Vzz holds 0.96 electrons, and the two across it 0.91 each on average. These counts move charge from anions to cations, so they compare only between sites with like neighbours, and to about 0.03 electron. In our tests an imbalance of under 0.2 electron followed the gradient poorly.", "At Sn, a coarser mesh of k-points may change the gradient by up to a quarter, or by 0.04 × 10²¹ V/m² where it is small.", "The remaining notes are on the crystal's structure and ground state.", "The ground state's bands, in r²SCAN, touch or overlap only slightly, and that functional can close a real gap."]}, "run_times": {"this_property": ["r²SCAN single point with electric field gradients (4 atoms, 9,386 k-points): 19 s on 16 vCPUs (AMD EPYC).", "r²SCAN single point with electric field gradients (4 atoms, 3,872 k-points): 28 s on 4 vCPUs (AMD EPYC).", "r²SCAN single point (4 atoms, 1,936 k-points): 23 s on 4 vCPUs (AMD EPYC).", "Together these used 8.5 vCPU-minutes."]}}